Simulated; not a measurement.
{"formula": "Ba2Ti3Ta4O18", "space_group": "P2_1/c", "property": "spin–orbit splittings at the band edges", "method": {"name": "r²SCAN with spin–orbit coupling", "program": "dft", "known_error": "In our tests on 11 semiconductors with no atom heavier than tellurium, r²SCAN's split-off energies were typically 5% under the measured ones (in Carrier and Wei, arXiv:cond-mat/0403409), while its gaps are usually too narrow, and its spin splittings have had only one test against measurement (Sakano et al., arXiv:1205.3005)."}, "notes": ["The bands, and so the gap, were made self-consistent with spin–orbit coupling, with no atom moved.", "The crystal has an inversion, which with time reversal keeps every level twofold, so no band's spins are split.", "Coordinates of k are in the reciprocal axes of the conventional cell.", "The remaining notes are on the crystal's structure and ground state.", "In a wide-gap oxide of Ti, V, Nb, Ta, Mo or W, the gap in r²SCAN is typically 0 to 15% below the measured edge of absorption, by our tests."], "structure": {"cell": {"a": 10.053, "b": 9.989, "c": 7.333, "beta": 111.37}, "sites": [["Ba", "4e", 0.2008, 0.0865, 0.6406], ["Ti", "2a", 0, 0, 0], ["Ti", "4e", 0.376, 0.0142, 0.2842], ["Ta", "4e", 0.1044, 0.7474, 0.7479], ["Ta", "4e", 0.4868, 0.7303, 0.4909], ["O", "4e", 0.0171, 0.5892, 0.2715], ["O", "4e", 0.0696, 0.1605, 0.9225], ["O", "4e", 0.0996, 0.6692, 0.9782], ["O", "4e", 0.1924, 0.5701, 0.6728], ["O", "4e", 0.2985, 0.675, 0.3432], ["O", "4e", 0.3231, 0.1709, 0.3652], ["O", "4e", 0.4052, 0.0896, 0.0635], ["O", "4e", 0.4191, 0.5847, 0.034], ["O", "4e", 0.4913, 0.6633, 0.7421]], "relaxed_in": "r²SCAN", "starting_structure": "a guess, made by putting other elements into another crystal's structure, and relaxing or resizing it with learned potentials"}, "values": {"r²SCAN_gap_without_the_coupling_eV": 3.4, "r²SCAN_gap_with_the_coupling_eV": 3.4, "valence_top_at": "near k = (0, 0, 0.33)", "conduction_bottom_at": "zone-boundary point k = (0.5, 0, 0)", "valence_spin_splitting_meV": 0, "valence_spin_splitting_coefficient_α_eV_Å": 0, "conduction_spin_splitting_meV": 0, "conduction_spin_splitting_coefficient_α_eV_Å": 0}, "ground_state": {"method": "r²SCAN", "program": "dft", "energy_above_hull_meV_per_atom": 1, "magnetic_order": "none"}, "notes_on_the_results": {"notes": ["Without the coupling, neither edge is a threefold level that lies clear of the other bands, so no split-off energy is given."]}, "run_times": {"this_property": ["r²SCAN+SOC single point with band energies (54 atoms, 20 k-points, with a search for the band edges over many further k-points): 2.7 min on 16 vCPUs (Intel Xeon)."]}}